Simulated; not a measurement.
{"formula": "Y3Ga5O12", "space_group": "Ia-3d", "property": "relaxed structure and ground state", "method": {"name": "B3LYP", "program": "dft", "in_general": "The crystal is relaxed with density functional theory in a plane-wave PAW code, using B3LYP, a hybrid functional that was fitted to molecules, with a fifth of exact exchange, with spin. DFT starts from a learned potential's guess (PET-MAD or PET-OMat) where that lies near the starting structure, and from the starting structure too where the guess goes far. A few collinear magnetic orders are tried wherever a moment survives, and the relaxation keeps the starting symmetry unless such an order lowers it. All this is at 0 K, for perfectly ordered crystals, without zero-point energy, spin–orbit coupling, a Hubbard U or long-range dispersion forces. Here r²SCAN relaxes each crystal first and searches its magnetic orders. B3LYP then relaxes it again on a coarser k-mesh, and its energy is corrected to the usual mesh by the change that r²SCAN shows between the two. In HSE06, where we tested it, that leaves an error of about 2 meV per atom in an insulator, and up to 20 in a metal. Where both functionals give a crystal no moments and a gap of over 0.15 eV, and r²SCAN shows that the coarser mesh displaces its structure, that is corrected in the same way."}, "values": {"volume_Å3_per_atom": 11.87, "density_g_per_cm3": 5.65, "formation_energy_eV_per_atom": -2.784, "band_gap_eV": 5.5, "least_direct_gap_eV": 5.5, "magnetic_order": "none"}, "structure": {"cell": {"a": 12.385}, "sites": [["Y", "24c", 0.125, 0, 0.25], ["Ga", "16a", 0, 0, 0], ["Ga", "24d", 0.375, 0, 0.25], ["O", "96h", 0.0272, 0.0545, 0.6504]], "relaxed_in": "B3LYP", "starting_structure": "a measured one from the Crystallography Open Database", "before_relaxation": {"space_group": "Ia-3d", "cell": {"a": 12.273}, "sites": [["Y", "24c", 0.125, 0, 0.25], ["Ga", "16a", 0, 0, 0], ["Ga", "24d", 0.375, 0, 0.25], ["O", "96h", 0.0274, 0.0546, 0.6493]]}}, "measured": ["Measured at an unlisted temperature: a = 12.273 Å (Nakatsuka et al., Acta Crystallographica B, 1995; COD 2101373). The relaxed volume is 2.8% larger. In the measured cell, the relaxed fractional coordinates put every atom within 0.02 Å of its measured place."], "notes_on_the_results": {"notes": ["Relaxed Y₃Ga₅O₁₂: space group Ia-3d, 80 atoms in the primitive cell, 11.87 Å³ per atom, 5.65 g/cm³", "Neighbours: Y has 8 O (4 at 2.35 and 4 at 2.46 Å). Ga1 has 6 O at 2.01 Å [GaO₆ octahedron, angles 84 to 96°]. Ga2 has 4 O at 1.86 Å [GaO₄ tetrahedron, angles 99 to 115°]. O has 2 Ga at 1.86 and 2.01 Å (127° apart) and 2 Y at 2.35 and 2.46 Å. The shortest Y–Ga distance is 3.10 Å, Ga–Ga 3.46 Å and Y–Y 3.79 Å.", "Formation energy: −2.784 eV per atom, from hcp Y (space group P6_3/mmc, antiferromagnetic in the lowest state that our search found in B3LYP, unlike the real metal), α-Ga (space group Cmce) and O₂ molecules.", "Magnetism: no moments.", "r²SCAN had relaxed the crystal to 11.58 Å³ per atom.", "Band gap (B3LYP): 5.50 eV, direct, at Γ. On this structure r²SCAN's gap is 4.10 eV, and direct."]}, "run_times": {"this_calculation": ["The learned potential PET-MAD, first guess at the structure, which DFT may not use (80 atoms): 13 s on 4 vCPUs (AMD EPYC).", "r²SCAN single point, 2 runs (80 atoms): 3 s (4×4×4 k-mesh) and 6 s (3×3×3 k-mesh, spin-polarised) on one H100 GPU.", "r²SCAN single point (80 atoms, 4×4×4 k-mesh): 17 s on 16 vCPUs (AMD EPYC).", "r²SCAN single point (80 atoms, 2×2×2 k-mesh): 22 s on 4 vCPUs (AMD EPYC).", "r²SCAN relaxation (80 atoms, 3×3×3 k-mesh, 4 steps): 7 s on one H100 GPU.", "B3LYP relaxation (80 atoms, 2×2×2 k-mesh, 5 steps): 21 min on 32 vCPUs (AMD EPYC).", "r²SCAN single point with band energies, 2 runs (80 atoms, 3×3×3 k-mesh): 19 s (bands at 2 k-points) and 20 s (bands at 8 k-points) on 16 vCPUs (AMD EPYC).", "B3LYP single point (80 atoms, 2×2×2 k-mesh): 3.0 min on 32 vCPUs (Intel Xeon).", "Together these used 13 vCPU-hours and 16 s of an H100."]}}